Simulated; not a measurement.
{"formula": "TlBaIO6", "space_group": "P-31c", "property": "band gap", "method": {"name": "HSE06, without phonons or spin–orbit coupling, but for the values that name the coupling", "program": "dft", "known_error": "In our tests on 150 semiconductors to which it gave 1 to 4 eV, HSE06 missed the measured gap by 0.3 eV on average, and was up to about 1 eV too narrow in ionic ones."}, "notes": ["HSE06's band edges were sought on its k-mesh, at points where the ground state's bands lie at or near their edges, and where its own levels pointed to a narrower gap. So a place that symmetry doesn't fix is usually taken from those bands, and is only rough.", "The change that spin–orbit coupling makes to the gap is from HSE06 made self-consistent with it.", "In our tests on five halides of Tl or Pb, HSE06's gap with the coupling was 0.4 to 1.0 eV narrower than the measured one.", "Coordinates of k are in the reciprocal axes of the conventional cell."], "values": {"band_gap_eV": 3.27, "gap_type": "indirect, but nearly direct", "valence_top_at": "near k = (0.66, −0.32, 0.47)", "conduction_bottom_at": "Γ", "least_direct_gap_eV": 3.3, "least_direct_gap_at": "Γ", "band_gap_with_spin_orbit_eV": 3.27, "least_direct_gap_with_spin_orbit_eV": 3.29}, "structure": {"cell": {"a": 5.583, "c": 11.167}, "sites": [["Tl", "2c", "1/3", "2/3", 0.25], ["Ba", "2b", 0, 0, 0], ["I", "2d", "2/3", "1/3", 0.25], ["O", "12i", 0.049, 0.4005, 0.6513]], "relaxed_in": "r²SCAN", "starting_structure": "a guess, made by putting other elements into another crystal's structure, and relaxing or resizing it with learned potentials"}, "ground_state": {"method": "r²SCAN", "program": "dft", "energy_above_hull_meV_per_atom": 0, "band_gap_eV": 2.22, "band_gap_with_spin_orbit_eV": 2.23, "magnetic_order": "none"}, "run_times": {"this_property": ["HSE06 single point with band energies, 2 runs (18 atoms): 7 s (18 k-points, bands at 1 k-point) and 38 s (32 k-points, bands at 2 k-points) on 16 vCPUs.", "HSE06+SOC single point with band energies (18 atoms, 18 k-points, bands at 1 k-point): 2.2 min on 32 vCPUs (Intel Xeon).", "Together these used 82 vCPU-minutes."]}}